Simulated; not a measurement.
{"formula": "TbPO4", "space_group": "I4_1/amd", "property": "doping limits", "method": {"name": "r²SCAN supercells of the charged native defects, at one k-point, corrected for their size, and set against HSE06's band edges", "program": "VASP 6.6.1, with our DFT code for the band edges and the permittivity, and pydefect 0.10.1 for the correction", "known_error": "Where two crystals' limits differed by 0.75 eV or more, the one with the lower value had reached the higher measured carrier density in 26 of 26 p-type pairs, mostly against three oxides, and 36 of 47 n-type ones, and in wide gaps the limits can be too hopeful by 0.7 eV or more."}, "notes": ["The limits are from vacancies of Tb, P and O; the vacancy of a whole PO₄ ion; interstitial Tb, P and O; the antisites O on Tb, O on P, Tb on O, P on O and P on Tb. Net charges are in brackets, with any spin. With its electrons paired, each is taken at its usual charges, or, if it has none, at growing charges of both signs, up to one that is too great for it, and beyond 4 only as far as its ions' full charges lead. Unpaired electrons are tried where one of those states has a level for them. A listed state needn't be the defect's stable one anywhere in the gap, and at a high charge may include carriers that the host traps beside it. No molecular ion was calculated as an interstitial. The supercell has 72 atoms, and its images lie 9.8 Å apart. There, at one mean-value k-point, away from Γ, VASP relaxed 87 defect structures with PBEsol, and then, with r²SCAN, each defect's best at each charge that it held. A relaxation stops, often at its first step in the second functional, once it is predicted to gain under 4 meV more in the first or 8 meV in the second, and that gain is counted. One that runs out of steps may have up to 50 meV left. The size correction (after Kumagai and Oba) uses a static permittivity of 8.1 to 9.1 by axis.", "A limit is the Fermi level at which the first of these native defects costs nothing, and says nothing of whether a dopant dissolves or is shallow.", "The remaining notes are on the crystal's structure and ground state.", "Tb is calculated as trivalent, with its 4f electrons held in the core, so their moment and levels are left out. Its PAW file is pslibrary's, regenerated with an added f projector that was set by agreement with VASP.", "Tb's filled 4f level can really lie above the anions' bands, and narrow the gap greatly.", "The gap in r²SCAN is usually too narrow, unless a real 4f level lies inside it."], "caution": "Some of these results are doubtful; see the notes after them.", "values": {"host_band_gap_eV": 7.88, "p_type_limit_above_valence_band_eV": 0.69, "n_type_limit_below_conduction_band_eV": 1.78, "growth_for_these_limits": "the best for each doping", "are_only_lower_bounds": true}, "structure": {"origin_choice": 2, "cell": {"a": 6.925, "c": 6.044}, "sites": [["Tb", "4a", 0, 0.75, 0.125], ["P", "4b", 0, 0.25, 0.375], ["O", "16h", 0, 0.0757, 0.2164]], "relaxed_in": "r²SCAN", "starting_structure": "a measured one from the Crystallography Open Database"}, "ground_state": {"method": "r²SCAN", "program": "our DFT code", "energy_above_hull_meV_per_atom": 0, "magnetic_order_without_4f_moments": "none"}, "notes_on_the_results": {"notes": ["Aligned by the mean electrostatic potential, HSE06's valence-band top lies 0.82 eV below r²SCAN's, and its conduction-band bottom 0.34 eV above r²SCAN's, whose gap is 6.72 eV with the supercell's settings. The 4f electrons of Tb are held in the core, so any band edge, level or trapping that they would bring is left out. The chemical potentials are bounded by the crystal's competing phases, calculated in our DFT code with r²SCAN at 0 K, and by O₂ at 1000 K and 1 bar, with free energies from CODATA and the NIST-JANAF tables. Any lower form of its own formula is ignored.", "p-type limit: 0.69 eV, counted from the valence-band top into the gap. With the Fermi level there, the O vacancy (2+) and the PO₄ vacancy (3+) cost nothing. This is in the growth that favours p-type doping most, with chemical potentials, counted from the elements at 0 K, of −9.22 eV for Tb, −6.27 eV for P and −1.10 eV for O, in equilibrium with O₂ gas at 1000 K and 1 bar.", "In that growth, with the Fermi level at the valence-band top, the formation energies, in the order in which the donors would pin it, are −1.38 eV for the O vacancy (2+), −2.08 eV for the PO₄ vacancy (3+), 0.14 eV for interstitial Tb (3+), 0.73 eV for Tb on O (5+), 2.06 eV for interstitial P (5+), 3.00 eV for P on O (5+), 3.27 eV for Tb on O (4+, spin 1/2), 3.52 eV for interstitial P (4+, spin 1/2), 2.18 eV for the PO₄ vacancy (2+, spin 1/2), 5.33 eV for P on O (4+, spin 1/2), 4.25 eV for Tb on O (3+), 4.31 eV for interstitial Tb (2+, spin 1/2), 6.60 eV for P on O (3+), 3.66 eV for the O vacancy (+, spin 1/2), 7.86 eV for P on O (2+, spin 1/2), 7.94 eV for Tb on O (2+, spin 1/2), 8.09 eV for P on Tb (2+), 6.69 eV for P on Tb (+, spin 1/2), 9.55 eV for O on P (+), 9.64 eV for O on Tb (+, spin 1), 9.90 eV for P on O (+) and 12.86 eV for Tb on O (+). Where a defect costs more at a greater charge, by these energies it never takes that charge with the Fermi level in the gap. Around the O vacancy (2+), one P atom nearby moves 1.0 Å away from the site, and then has 4 O at 1.50 to 1.70 Å.", "n-type limit: 1.78 eV, counted from the conduction-band bottom into the gap. With the Fermi level there, the Tb vacancy (3−) costs nothing. This is in the growth that favours n-type doping most, with chemical potentials, counted from the elements at 0 K, of −3.63 eV for Tb, −0.12 eV for P and −4.03 eV for O, in equilibrium with solid Tb₂O₃ from the Materials Project and solid TbP from the Materials Project.", "In that growth, with the Fermi level at the conduction-band bottom, the formation energies, in the order in which the acceptors would pin it, are −5.33 eV for the Tb vacancy (3−), −4.93 eV for the P vacancy (5−), −4.28 eV for O on Tb (5−), −1.71 eV for interstitial O (2−), −1.82 eV for the P vacancy (4−, spin 1/2), −1.71 eV for O on Tb (4−, spin 1/2), −0.79 eV for O on P (5−), −0.13 eV for P on O (3−), −0.13 eV for P on O (4−, spin 1/2), 0.18 eV for P on O (2−, spin 1/2), 0.49 eV for the Tb vacancy (2−, spin 1/2), 1.19 eV for O on Tb (3−), 0.41 eV for P on O (−), 1.76 eV for O on P (4−, spin 1/2), 3.80 eV for Tb on O (4−, spin 1/2), 4.93 eV for Tb on O (3−), 5.36 eV for O on P (3−), 2.29 eV for interstitial O (−, spin 1/2), 5.75 eV for Tb on O (2−, spin 1/2), 5.90 eV for O on Tb (2−, spin 1/2), 9.07 eV for O on P (2−, spin 1/2), 7.84 eV for Tb on O (−), 11.56 eV for O on Tb (−) and 13.99 eV for O on P (−). For O on P (7−) there is only a rough estimate from PBEsol, by which it would pin the Fermi level later. Around the Tb vacancy (3−), its 8 nearest O (at first 2.32 to 2.39 Å away) move about 0.1 Å outwards.", "HSE06 often falls short in a gap this wide. DD-RSH-CAM, a hybrid whose exact exchange follows the crystal's screening in r²SCAN, puts the band edges 10.0 eV apart, by our DFT code and without spin–orbit coupling. In oxides that is often 0.5 eV or more too wide. With its edges in place of HSE06's, the same defects would give a p-type limit of 2.13 eV and an n-type limit of 2.46 eV. That can't be trusted across so large a difference, but the limits from HSE06 are probably too hopeful.", "O on Tb (3+), O on Tb (2+), O on P (3+), O on P (2+), P on O (7+) and P on O (6+) are left out, since each doesn't hold that charge here, and takes electrons from the valence band or from distant atoms. Whether a defect holds a charge was tested only in PBEsol or r²SCAN, so a state that is left out might be held with the Fermi level between r²SCAN's band edge and HSE06's. The p-type limit lies beyond r²SCAN's own band edge, so such a state could pin the Fermi level sooner. One of the runs for O on P (+) gave no usable energy, so a cheaper form may have been missed. A hole or an electron in a wide orbital that is made of a band's own states is taken to move with that band's edge from r²SCAN to HSE06. The formation energies above include that change, which is 0.82 eV for O on Tb (+, spin 1) and 1.64 eV for P on Tb (2+).", "The remaining notes are on the crystal's structure and ground state.", "Only estimates put some other structures of this formula higher, so one may still be lower. They rest partly on a stored DFT result in VASP's r²SCAN, shifted by a fit to the scale of our DFT code's r²SCAN, and partly on a structure that a learned potential relaxed, and DFT didn't."]}, "run_times": {"this_property": ["Our DFT code, r²SCAN single point (12 atoms, 4×4×4 k-mesh): 8 s on 4 vCPUs (Intel Xeon).", "Our DFT code, HSE06 single point with band energies (12 atoms, 32 k-points, bands at 2 k-points): 18 s on 16 vCPUs (Intel Xeon).", "Our DFT code, r²SCAN single point with band energies (12 atoms, 5×5×5 k-mesh, bands at 4 k-points): 9 s on 4 vCPUs (Intel Xeon).", "Our DFT code, r²SCAN DFPT Γ-point phonons, permittivity and Born charges with their ground state (12 atoms, 4×4×4 k-mesh): 43 s on 16 vCPUs (AMD EPYC).", "pydefect, finite-size charge corrections, 134 runs: 2 to 3 s each on 4 vCPUs, summing to 5.0 min.", "Our DFT code, r²SCAN DFPT permittivity and Born charges with their ground state (12 atoms, 4×4×4 k-mesh): 31 s on 4 vCPUs (AMD EPYC 9R05).", "Our DFT code, RPA@r²SCAN dielectric matrix at one q-point with its ground state (12 atoms, 4 k-points, 1,301 empty bands, 150 eV screening cutoff): 25 s on 16 vCPUs (Intel Xeon).", "Our DFT code, DD-RSH-CAM single point (12 atoms, 32 k-points): 13 s on 16 vCPUs (Intel Xeon).", "Our DFT code, DD-RSH-CAM's screened stand-in single point with band energies (12 atoms, 32 k-points, bands at 2 k-points): 25 s on 16 vCPUs (Intel Xeon).", "Its runs, timed or not, include those on the perfect crystal, and any on an element, but not those behind its hull of competing phases."]}}